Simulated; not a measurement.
{"formula": "C15H8O4", "space_group": "P-1", "property": "effective masses", "method": {"name": "r²SCAN+rVV10 without spin–orbit coupling or phonons, as the bare bands' conductivity masses, averaged over each edge's carriers at 300 K", "program": "The DFT code and BoltzTraP2 26.3.1"}, "notes": ["A carrier's mass is the harmonic mean over directions.", "The distance to the next band is the least at one k-point, among the states within 0.1 eV of the edge.", "A density-of-states mass gives the effective density of states at 300 K, and can lie under the conductivity mass where a band isn't parabolic.", "Coordinates of k are in the reciprocal axes of the conventional cell."], "caution": "Some of these results are doubtful; see the notes after them.", "structure": {"cell": {"a": 6.743, "b": 8.01, "c": 10.67, "alpha": 86.38, "beta": 82.93, "gamma": 64.83}, "sites": [["C", "2i", 0.187, 0.36, 0.2967], ["C", "2i", 0.2145, 0.5135, 0.0918], ["C", "2i", 0.2156, 0.508, 0.2225], ["C", "2i", 0.2372, 0.6575, 0.8818], ["C", "2i", 0.2365, 0.6563, 0.0199], ["C", "2i", 0.243, 0.6482, 0.283], ["C", "2i", 0.2496, 0.8243, 0.679], ["C", "2i", 0.2548, 0.8156, 0.8096], ["C", "2i", 0.258, 0.7977, 0.0816], ["C", "2i", 0.2631, 0.7929, 0.2111], ["C", "2i", 0.2668, 0.9709, 0.6094], ["C", "2i", 0.2682, 0.9588, 0.0089], ["C", "2i", 0.2746, 0.9576, 0.8704], ["C", "2i", 0.2903, 0.11, 0.6698], ["C", "2i", 0.2928, 0.104, 0.7997], ["H", "2i", 0.1736, 0.2523, 0.2439], ["H", "2i", 0.1969, 0.4041, 0.046], ["H", "2i", 0.2326, 0.7151, 0.6331], ["H", "2i", 0.2184, 0.538, 0.4404], ["H", "2i", 0.2607, 0.978, 0.5081], ["H", "2i", 0.279, 0.9028, 0.2568], ["H", "2i", 0.3025, 0.2244, 0.615], ["H", "2i", 0.3043, 0.2144, 0.8474], ["O", "2i", 0.1794, 0.3519, 0.4129], ["O", "2i", 0.2256, 0.5313, 0.8279], ["O", "2i", 0.2472, 0.6457, 0.4072], ["O", "2i", 0.2642, 0.0904, 0.0637]], "relaxed_in": "r²SCAN+rVV10", "starting_structure": "a measured one from the Crystallography Open Database"}, "values": {"electron_mass_mₑ": 2.8, "electron_masses_by_direction_mₑ": {"normal to the ac plane": 1.7, "at 3° from a": 2.2, "at 2° from the normal to the ab plane": 28}, "electron_density_of_states_mass_mₑ": 3.0, "effective_density_of_conduction_states_at_300_K_per_cm3": 1.3e+20, "conduction_bottom_at": "zone-boundary point k = (0.5, 0, 0)", "distance_to_the_next_conduction_band_eV": 0.64, "hole_mass_mₑ": 9.3, "hole_masses_by_direction_mₑ": {"at 18° from [1−10]": 7.3, "at 12° from the normal to the ab plane": 8.3, "at 6° from [110]": 16}, "hole_density_of_states_mass_mₑ": 5.9, "effective_density_of_valence_states_at_300_K_per_cm3": 3.6e+20, "valence_top_at": "zone-boundary point k = (0, 0.5, 0)", "distance_to_the_next_valence_band_eV": 0.25}, "ground_state": {"method": "r²SCAN+rVV10", "program": "dft", "energy_above_hull_meV_per_atom": 247, "magnetic_order": "none"}, "notes_on_the_results": {"notes": ["The remaining notes are on the crystal's structure and ground state.", "In our tests on crystals of molecules, so narrow a gap in r²SCAN+rVV10 was typically 25 to 40% narrower than HSE06's, which may itself be too narrow."], "on_the_method": {"known_error": "We have no test on crystals of molecules or on bands as narrow as its holes', whose masses depend strongly on the functional, and whose real carriers often hop as small polarons."}}, "run_times": {"this_property": ["r²SCAN+rVV10 single point with band energies, 4 runs (54 atoms, 24 k-points): from 15 s (bands at 62 k-points) to 44 s (bands at 320 k-points) on 16 vCPUs (AMD EPYC), summing to 2.1 min.", "BoltzTraP2, band interpolation and Boltzmann transport (54 atoms, 5 bands, 325 irreducible k-points): 3 s on 4 vCPUs (Intel Xeon).", "Together these used 34 vCPU-minutes."]}}